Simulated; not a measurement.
{"formula": "Ca8N4Se", "space_group": "F-43m", "property": "infrared spectrum", "method": {"name": "r²SCAN, from the harmonic vibrations at Γ and the Born charges", "program": "dft", "known_error": "In our tests of r²SCAN on 200 measured infrared and Raman lines of 41 crystals, half of the frequencies were within 1.6% and nine in ten within 7%, soft ones worst, but no intensity was compared with a measurement."}, "notes": ["By symmetry, the optical modes are 3A1 + 3E, seen in Raman spectra alone; 6T2, seen in both Raman and infrared spectra; and 3T1, seen in neither.", "Only a few kinds of bond are examined in naming a mode's motion, so it may also stretch others.", "The lines are at their harmonic, transverse frequencies. Stability away from Γ wasn't calculated. Intensities are areas, averaged over directions and for a mole of the formula as it's written. A relative one has the largest as 100, and is null where symmetry forbids the line. Only the main shares of the kinetic energy are given."], "structure": {"cell": {"a": 10.618}, "sites": [["Ca", "16e", 0.1467, 0.1467, 0.1467], ["Ca", "16e", 0.6078, 0.6078, 0.6078], ["N", "16e", 0.3759, 0.3759, 0.3759], ["Se", "4a", 0, 0, 0]], "relaxed_in": "r²SCAN", "starting_structure": "a calculated one from the Alexandria database"}, "values": {"infrared_active_lines": 6, "strongest_line_cm-1": 318, "its_intensity_km_per_mol": 9012, "total_intensity_km_per_mol": 11682, "highest_polar_longitudinal_frequency_cm-1": 458, "lines": [{"frequency_cm-1": 93, "symmetry": "T2", "relative_intensity": 3, "raman_active": true, "kinetic_energy": "Se 61%, Ca 36%"}, {"frequency_cm-1": 129, "symmetry": "T1", "relative_intensity": null, "raman_active": false, "kinetic_energy": "Ca 98%"}, {"frequency_cm-1": 140, "symmetry": "T1", "relative_intensity": null, "raman_active": false, "kinetic_energy": "Ca 94%"}, {"frequency_cm-1": 162, "symmetry": "E", "relative_intensity": null, "raman_active": true, "kinetic_energy": "Ca 99%"}, {"frequency_cm-1": 178, "symmetry": "T2", "relative_intensity": 0, "raman_active": true, "kinetic_energy": "Ca 97%"}, {"frequency_cm-1": 223, "symmetry": "E", "relative_intensity": null, "raman_active": true, "kinetic_energy": "Ca 92%"}, {"frequency_cm-1": 252, "symmetry": "T2", "relative_intensity": 0, "raman_active": true, "kinetic_energy": "Ca 93%"}, {"frequency_cm-1": 269, "symmetry": "T1", "relative_intensity": null, "raman_active": false, "kinetic_energy": "N 92%", "motion": "stretches Ca–N"}, {"frequency_cm-1": 287, "symmetry": "A1", "relative_intensity": null, "raman_active": true, "kinetic_energy": "Ca 100%"}, {"frequency_cm-1": 297, "symmetry": "T2", "relative_intensity": 0, "raman_active": true, "kinetic_energy": "Ca 82%"}, {"frequency_cm-1": 318, "symmetry": "T2", "relative_intensity": 100, "raman_active": true, "kinetic_energy": "N 85%, Ca 15%", "motion": "stretches Ca–N"}, {"frequency_cm-1": 332, "symmetry": "E", "relative_intensity": null, "raman_active": true, "kinetic_energy": "N 91%", "motion": "stretches Ca–N"}, {"frequency_cm-1": 363, "symmetry": "A1", "relative_intensity": null, "raman_active": true, "kinetic_energy": "Ca 100%"}, {"frequency_cm-1": 411, "symmetry": "T2", "relative_intensity": 25, "raman_active": true, "kinetic_energy": "N 93%", "motion": "stretches Ca–N"}, {"frequency_cm-1": 482, "symmetry": "A1", "relative_intensity": null, "raman_active": true, "kinetic_energy": "N 100%", "motion": "stretches Ca–N"}]}, "ground_state": {"method": "r²SCAN", "program": "dft", "energy_above_hull_meV_per_atom": 82, "magnetic_order": "none"}, "notes_on_the_results": {"notes": ["The Born charges, as means over directions and each element's atoms, are 2.00 for Ca, −3.26 for N and −2.96 for Se. A line's dipole needn't follow from the mean Born charges, since their principal values run from 1.33 to 2.65 for Ca. A flat surface's strongest phonon polariton, at which the permittivity is −1, lies at 450 cm⁻¹, and most of its motion is that of lines of higher frequency than the one at 318 cm⁻¹.", "The remaining notes are on the crystal's structure and ground state.", "At its size, the gap in r²SCAN is typically 20 to 40% too narrow, by our tests, and can be under half the real one."]}, "run_times": {"this_property": ["r²SCAN DFPT Γ-point phonons, permittivity and Born charges with their ground state (13 atoms, 4×4×4 k-mesh, further k-points of its own for the field's response): 37 s on 16 vCPUs (Intel Xeon)."]}}